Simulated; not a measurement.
{"formula": "MgRhF6", "space_group": "R-3", "property": "surface energy and band edges", "of": {"face": "(0 0 0 1)", "termination": "half a plane of Mg, with 3 F at 1.14 Å beneath it as cut"}, "method": {"name": "r²SCAN on a slab", "program": "dft", "known_error": "Magnets with a gap are untested, and on ten faces of other crystals ionisation energies were on average 0.8 eV too low in r²SCAN and 0.4 eV off in HSE06, and up to 1.7 and 1.1 too low."}, "notes": ["Those differ slightly, which adds to the error of any difference between the runs, and can by itself fail a check.", "The slab was started in the crystal's magnetic order, and no other was tried at the face.", "The band edges are the crystal's own, and leave out the face's states in the gap.", "The moments are sizes, for each element's outermost atoms, however deep those lie. Each is within a sphere whose radius is about 0.4 of its atom's shortest bond, so a change in that bond at the face changes the value by that alone.", "The cut leaves half of one plane on each side, and a face that ends in a whole plane can have very different values.", "The cut breaks 13.9 Mg–F (1.99 Å) bonds per nm², for the two new faces together.", "The slab's atoms weren't shaken in DFT, so any distortion that orders the orbitals at the face may have been missed. In our tests with a U on six faces whose ions have a choice of orbitals, shaking lowered two surface energies, by 12 and 23%.", "The slab is bare and stoichiometric. A learned potential (PET-OMat) chose its cut and starting positions, from which r²SCAN relaxed it, with its middle held. A reconstruction may have been missed.", "The remaining notes are on the crystal's structure and ground state.", "r²SCAN can choose the wrong magnetic order, or give one to a crystal that really has none."], "caution": "Some of these results are doubtful; see the notes after them.", "values": {"surface_energy_J_per_m2": 0.5, "ionisation_energy_eV": 8.7, "electron_affinity_eV": 8.37, "gap_at_face_eV": 0.18, "filled_surface_states_above_valence_top_eV": 0.15, "tensile_surface_stress_averaged_over_directions_N_per_m": -0.7, "outer_atoms_move_out_from_slab_middle_A": {"Mg": -2.11}, "moment_within_spheres_of_topmost_atoms_μB": {"Rh": 0.54}, "their_moment_within_spheres_in_the_crystal_μB": {"Rh": 0.58}}, "structure": {"cell": {"a": 4.995, "c": 13.551}, "sites": [["Mg", "3a", 0, 0, 0], ["Rh", "3b", 0, 0, 0.5], ["F", "18f", 0.0089, 0.3706, 0.2491]], "relaxed_in": "r²SCAN", "starting_structure": "a calculated one from the Materials Project", "slab": {"atoms": 80, "thickness_A": 22.6, "surface_cell": {"a": 5.0, "b": 8.65, "gamma": 90.0}}}, "ground_state": {"method": "r²SCAN", "program": "dft", "energy_above_hull_meV_per_atom": 0, "magnetic_order": "ferromagnetic", "kind_of_order_is_decided_in_this_method": false}, "notes_on_the_results": {"notes": ["Relaxing forms new Mg–F bonds of 2.04 Å in place of severed ones.", "It moves Mg atoms by up to 2.1 Å, so the values are of a face that has rearranged, and may no longer end as it was cut.", "A calculation of the band edges in HSE06 failed.", "Another cut of this face gives 0.62 J/m², as the mean of its two sides.", "The remaining notes are on the crystal's structure and ground state.", "The magnetic order is undecided, since the lowest states are too close to rank with confidence.", "The gap depends on the order: in r²SCAN and on the same k-points, another state, with opposed spins and no net moment, has a gap that is 0.11 eV wider.", "Without a U, the gap in r²SCAN of a compound with moments on an open d shell can be several times too narrow.", "The ground state leaves out spin–orbit coupling, which is strong on Rh, and can change or remove the moments, and with them the order and any gap."]}, "run_times": {"this_property": ["The learned potential PET-OMat, first guess at the structure, which DFT may not use (8 atoms): 13 s on 4 vCPUs (AMD EPYC).", "The learned potential PET-OMat, screening and relaxations of candidate slabs, 3 runs (at most 96 atoms): from 92 s (1 face) to 6.8 min (14 faces) on 16 vCPUs, summing to 10 min.", "r²SCAN relaxation in a fixed cell, 14 runs (spin-polarised, cell with vacuum): from 25 s (24 atoms, 25 k-points, 6 steps) to 4.7 min (80 atoms, 35 k-points, 6 steps) on 16 vCPUs, summing to 28 min.", "r²SCAN single point, 20 runs (spin-polarised): from 24 s (24 atoms, 20 k-points, cell with vacuum) to 9.7 min (40 atoms, 121 k-points, cell with vacuum) on 16 vCPUs, summing to 55 min.", "r²SCAN single point, 2 runs (8 atoms, spin-polarised): 19 s (324 k-points) and 27 s (288 k-points) on 4 vCPUs (AMD EPYC).", "r²SCAN single point with band energies, 4 runs (spin-polarised, cell with vacuum): from 2.5 min (40 atoms, 121 k-points, bands at 14 k-points) to 9.5 min (80 atoms, 77 k-points, bands at 29 k-points) on 16 vCPUs (AMD EPYC), summing to 23 min.", "r²SCAN single point with band energies, 2 runs (8 atoms, bands at 1 k-point, spin-polarised): 6 s (81 k-points) and 12 s (6×6×6 k-mesh) on 4 vCPUs (AMD EPYC).", "HSE06 single point with band energies (8 atoms, 81 k-points, bands at 4 k-points, spin-polarised): 19 s on 16 vCPUs (AMD EPYC).", "HSE06 single point, 2 runs (24 atoms, spin-polarised, cell with vacuum): 25 min (20 k-points) and 84 min (25 k-points) on 16 vCPUs (AMD EPYC).", "r²SCAN single point, 2 runs (24 atoms, spin-polarised, cell with vacuum): 68 s (25 k-points) and 7.7 min (121 k-points) on 16 vCPUs (AMD EPYC).", "HSE06 single point, unfinished, 2 runs (48 atoms, spin-polarised, cell with vacuum): 5.0 h (12 k-points) and 5.6 h (15 k-points) on 16 vCPUs (AMD EPYC).", "Together these used 233 vCPU-hours.", "These runs were for 5 cuts of its faces together."]}}